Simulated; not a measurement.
{"material": "amorphous SiO₂/largely crystalline HfO₂ with an oxide layer of 75% Be and 25% Li", "family": "dipole layers between amorphous silica and largely crystalline hafnia", "design": {"dopant": "Li", "codopant": "Be", "share": 75}, "added_cations_1e14_per_cm2": {"Be": 5.44, "Li": 1.81}, "method": "Learned potentials made this structure. NEP89 quenched the two films, and PET-MAD relaxed them, and then, with every mass set to 25 u, melted the middle of the stack at 5000 K, held it at 3200 K for 4.5 ps, cooled it to 1400 K in 9 ps and then to 100 K, and relaxed it. r²SCAN at 500 eV (PAW, Γ point, dipole correction) then relaxed it for up to 12 steps, towards 0.12 eV/Å. Atoms tagged 0 stayed where the potentials put them, and those tagged 2 moved as one body. The undoped stacks' and crystalline oxides' values were calculated beforehand in the DFT code, with the same PAW files. A threshold shift is the vacuum step of a blank, which is the same stack with a layer of HfO₂, less this stack's.", "check_against_measurements": "This method missed its check: for six elements, differences between mean shifts were 0.32 V off, where 0.25 was allowed and predicting no change gives 0.44. That supports a large change's direction, and not its size. The other quantities are unchecked. No measured shift was compared for Be. No measured shift was compared for Li.", "limits": "There is no silicon channel, gate metal or fixed charge, and the layer was put at the interface by hand. The potentials have no explicit long-range electrostatics. PET-MAD's energies favour large dipoles more than r²SCAN's do, so it probably exaggerates differences between layers. The slab's free faces can set its gap. The melt's height is fixed by an assumed volume for each oxide, which the added thickness mostly repeats.", "note": "This is one small glass. Its step scatters from glass to glass by 0.6 to 1.2 V, depending on the layer, so only the mean of many is a prediction. A state's shares are as the DFT code divides it among the atoms, and another division would give other shares.", "zero_of_the_shifts": "The blank only adds HfO₂ to HfO₂, which should shift nothing, yet its vacuum step lies 0.26 ± 0.05 V from that of the stack with no layer, for an unknown cause. So the zero of these shifts is unsure by about that much, and those from the blank were mostly more negative than the measured ones. This layer's mean shift is negative from the blank and positive from the stack with no layer, so the calculation doesn't show which way it moves a threshold.", "threshold_shift_of_all_cells_V": {"mean": -0.21, "standard_error": 0.079, "cells": 128, "mean_from_the_stack_with_no_layer": 0.055}, "r2SCAN": {"vacuum_step_hafnia_less_silica_eV": -1.116, "slab_gap_eV": 3.58, "highest_filled_state_shares": {"O": 0.93, "Si": 0.05, "Hf": 0.0, "Be": 0.0, "Li": 0.02}, "lowest_empty_state_shares": {"O": 0.37, "Si": 0.01, "Hf": 0.62, "Be": 0.0, "Li": 0.0}, "threshold_shift_V": -0.507, "largest_force_left_eV_per_angstrom": 0.78, "dopants": {"Be": {"effective_coordination_number": 3.12, "oxygen_bond_angstrom": 1.569, "share_of_its_oxygens_on_Si": 0.73, "share_of_its_oxygens_on_Hf": 0.47}, "Li": {"effective_coordination_number": 2.74, "oxygen_bond_angstrom": 1.927, "share_of_its_oxygens_on_Si": 0.67, "share_of_its_oxygens_on_Hf": 0.33}}, "Si_O_Si_bridges": 39, "oxygens_on_one_Si": 18, "O_O_bonds": 0}, "structure_from_the_learned_potentials": {"cell_angstrom": [10.5, 10.5, 27.0], "elements": "O Si O Si O O O Si Si Si Si O O O O O O O Si O O O O O O O O Si Si O O O Si Si Si Si O O O O O Si O Si Si O O Si O O O Si Si Si O O Si O O O O O O O O O O Si Si O O Si O O O O Hf O Hf O Hf O O O O O O O Hf O O O O Hf O Hf Hf Hf Hf Hf O O O O O O O O Hf Hf O O O O O O O O Hf Hf O O Hf O Hf O O Hf O Hf O Hf O O Hf O Hf O Hf Hf O Hf O O Be O Be O O Be O O O Li Be O Li Be Be", "tags": "111000110111011110001100110111010010110011110001111000000001000001000001122112111111121221121221221122221211112111222112122222222112112122121122111111111111111", "positions_angstrom": [[9.908, 3.746, 11.69], [7.66, 5.171, 14.962], [6.21, 2.924, 9.108], [8.991, 2.382, 6.205], [5.299, 9.043, 7.104], [9.316, 6.219, 5.119], [0.415, 9.39, 12.153], [7.401, 0.695, 11.721], [4.609, 7.704, 7.687], [2.071, 5.09, 11.262], [3.231, 6.136, 15.568], [1.634, 0.146, 10.141], [9.418, 9.768, 7.466], [7.777, 1.871, 12.796], [7.033, 5.416, 9.565], [2.08, 3.819, 12.252], [4.493, 4.887, 9.491], [3.86, 3.095, 7.992], [1.38, 1.75, 6.564], [6.755, 5.609, 5.111], [0.495, 1.966, 13.239], [4.481, 7.638, 9.317], [10.026, 8.776, 5.118], [5.055, 3.831, 5.852], [6.118, 3.848, 11.549], [7.816, 1.284, 10.271], [8.08, 2.36, 7.559], [3.678, 7.556, 10.697], [9.739, 5.29, 11.254], [8.595, 6.03, 12.068], [10.437, 7.407, 7.317], [5.877, 0.175, 12.107], [5.292, 5.45, 5.785], [2.692, 6.386, 6.136], [2.738, 1.074, 9.334], [8.342, 5.941, 8.745], [4.56, 8.108, 11.944], [9.604, 5.502, 9.645], [0.071, 2.704, 6.477], [8.96, 0.892, 5.5], [3.323, 6.144, 11.569], [1.023, 9.287, 10.621], [0.724, 5.979, 11.601], [9.517, 9.5, 13.016], [9.948, 10.167, 5.968], [8.339, 5.241, 7.304], [8.464, 3.611, 5.286], [7.234, 1.73, 8.802], [8.33, 9.887, 11.995], [9.334, 8.016, 13.601], [6.723, 4.826, 16.234], [4.161, 2.634, 6.47], [5.199, 0.071, 7.619], [8.218, 5.172, 5.685], [0.951, 0.298, 5.966], [2.693, 2.35, 5.798], [10.4, 7.28, 5.686], [2.547, 5.174, 7.229], [3.906, 0.121, 8.597], [10.327, 8.701, 9.709], [8.208, 7.57, 8.585], [5.4, 6.366, 7.152], [3.919, 6.022, 5.102], [6.625, 0.3, 8.327], [1.715, 1.569, 8.127], [3.311, 2.077, 10.382], [4.995, 1.237, 6.493], [9.597, 8.398, 8.316], [3.162, 4.442, 8.557], [3.12, 7.67, 7.03], [1.366, 6.71, 5.284], [5.95, 4.274, 9.969], [2.221, 8.201, 10.591], [1.885, 9.828, 21.894], [1.886, 6.33, 21.898], [4.365, 6.464, 14.434], [1.561, 3.973, 16.872], [1.883, 2.828, 21.895], [4.915, 0.376, 14.383], [9.502, 0.072, 14.274], [1.987, 0.98, 17.873], [8.801, 7.099, 17.221], [9.244, 5.342, 15.232], [5.748, 6.488, 18.309], [2.822, 2.358, 16.509], [4.29, 4.58, 19.885], [7.71, 3.828, 14.023], [9.54, 4.586, 19.884], [3.036, 8.079, 21.47], [4.021, 9.823, 15.925], [0.477, 3.108, 15.424], [9.543, 8.078, 19.885], [0.403, 8.506, 15.822], [3.032, 1.078, 21.467], [6.811, 1.081, 20.081], [10.41, 6.572, 16.248], [0.45, 9.828, 20.365], [5.701, 6.33, 20.369], [2.277, 9.112, 15.115], [4.271, 8.624, 17.64], [9.537, 1.085, 19.882], [1.565, 4.58, 20.08], [9.576, 9.832, 21.833], [9.574, 2.833, 21.834], [8.181, 9.81, 17.399], [9.578, 6.33, 21.84], [6.108, 1.067, 15.785], [2.372, 7.803, 13.667], [9.89, 10.211, 16.435], [5.428, 4.615, 17.648], [6.815, 4.581, 20.079], [7.135, 6.562, 14.247], [0.723, 5.643, 17.747], [2.953, 9.831, 18.291], [4.286, 1.08, 19.884], [7.137, 6.33, 21.898], [4.327, 9.831, 21.842], [8.772, 1.569, 16.272], [2.16, 1.883, 14.508], [8.282, 1.08, 21.466], [4.054, 2.184, 13.928], [4.327, 6.328, 21.838], [8.286, 8.079, 21.469], [1.57, 8.079, 20.079], [3.033, 4.578, 21.469], [7.134, 2.832, 21.896], [6.817, 8.078, 20.08], [5.697, 2.831, 20.368], [7.136, 9.829, 21.895], [6.998, 1.054, 17.448], [0.902, 2.717, 18.258], [5.698, 9.829, 20.37], [5.996, 2.758, 18.17], [0.363, 10.266, 18.142], [0.447, 2.83, 20.366], [1.731, 5.567, 15.269], [8.284, 4.58, 21.468], [1.561, 1.079, 20.078], [9.297, 2.269, 14.392], [0.449, 6.331, 20.369], [3.699, 4.962, 16.669], [7.285, 8.038, 17.853], [4.292, 8.086, 19.887], [4.324, 2.83, 21.837], [5.559, 9.161, 12.448], [2.838, 0.051, 13.827], [7.11, 3.352, 12.616], [5.758, 8.973, 13.944], [3.001, 7.504, 16.454], [0.681, 3.108, 12.215], [5.858, 9.82, 18.248], [1.31, 0.451, 15.871], [2.01, 4.677, 9.689], [3.9, 2.715, 11.938], [3.683, 7.149, 13.133], [6.003, 7.968, 16.346], [0.731, 7.431, 12.832], [8.323, 6.927, 13.224], [5.946, 7.627, 14.8]]}, "structure_after_r2SCAN": {"cell_angstrom": [10.5, 10.5, 27.0], "elements": "O Si O Si O O O Si Si Si Si O O O O O O O Si O O O O O O O O Si Si O O O Si Si Si Si O O O O O Si O Si Si O O Si O O O Si Si Si O O Si O O O O O O O O O O Si Si O O Si O O O O Hf O Hf O Hf O O O O O O O Hf O O O O Hf O Hf Hf Hf Hf Hf O O O O O O O O Hf Hf O O O O O O O O Hf Hf O O Hf O Hf O O Hf O Hf O Hf O O Hf O Hf O Hf Hf O Hf O O Be O Be O O Be O O O Li Be O Li Be Be", "tags": "111000110111011110001100110111010010110011110001111000000001000001000001122112111111121221121221221122221211112111222112122222222112112122121122111111111111111", "positions_angstrom": [[9.842, 3.982, 11.827], [7.648, 5.538, 14.702], [6.191, 2.883, 9.114], [8.991, 2.382, 6.205], [5.299, 9.043, 7.104], [9.316, 6.219, 5.119], [0.464, 9.51, 12.121], [7.539, 0.874, 11.619], [4.609, 7.704, 7.687], [2.15, 5.134, 11.219], [3.295, 6.761, 15.332], [1.656, 0.176, 10.105], [9.418, 9.768, 7.466], [7.787, 2.076, 12.693], [7.053, 5.401, 9.55], [2.062, 3.901, 12.267], [4.518, 4.918, 9.388], [3.86, 3.095, 7.992], [1.38, 1.75, 6.564], [6.755, 5.609, 5.111], [0.524, 2.041, 12.994], [4.474, 7.661, 9.285], [10.026, 8.776, 5.118], [5.055, 3.831, 5.852], [6.049, 3.884, 11.474], [8.03, 1.37, 10.163], [8.08, 2.36, 7.559], [3.701, 7.601, 10.676], [9.801, 5.497, 11.228], [8.713, 6.429, 11.904], [10.437, 7.407, 7.317], [5.964, 0.457, 11.824], [5.292, 5.45, 5.785], [2.692, 6.386, 6.136], [2.755, 1.098, 9.316], [8.342, 5.941, 8.745], [4.664, 8.332, 11.731], [9.641, 5.519, 9.606], [0.071, 2.704, 6.477], [8.96, 0.892, 5.5], [3.417, 6.129, 11.372], [1.042, 9.332, 10.592], [0.832, 6.072, 11.544], [9.61, 9.719, 13.016], [9.948, 10.167, 5.968], [8.339, 5.241, 7.304], [8.464, 3.611, 5.286], [7.254, 1.731, 8.777], [8.377, 10.033, 11.999], [9.457, 8.25, 13.688], [6.672, 5.309, 15.951], [4.161, 2.634, 6.47], [5.199, 0.071, 7.619], [8.218, 5.172, 5.685], [0.951, 0.298, 5.966], [2.693, 2.35, 5.798], [10.4, 7.28, 5.686], [2.547, 5.174, 7.229], [3.906, 0.121, 8.597], [10.356, 8.702, 9.698], [8.208, 7.57, 8.585], [5.4, 6.366, 7.152], [3.919, 6.022, 5.102], [6.625, 0.3, 8.327], [1.715, 1.569, 8.127], [3.329, 2.109, 10.361], [4.995, 1.237, 6.493], [9.597, 8.398, 8.316], [3.162, 4.442, 8.557], [3.12, 7.67, 7.03], [1.366, 6.71, 5.284], [5.939, 4.288, 9.898], [2.231, 8.24, 10.636], [2.103, 10.487, 21.585], [2.104, 6.989, 21.589], [4.58, 6.971, 14.362], [1.607, 4.554, 16.437], [2.101, 3.486, 21.585], [5.074, 0.861, 14.177], [9.525, 0.377, 14.166], [2.176, 1.614, 17.526], [8.911, 7.788, 16.837], [9.219, 5.745, 14.992], [5.898, 7.108, 17.992], [2.94, 2.968, 16.057], [4.508, 5.239, 19.575], [7.701, 4.167, 13.806], [9.757, 5.245, 19.574], [3.253, 8.738, 21.16], [4.128, 10.488, 15.741], [0.584, 3.659, 14.948], [9.761, 8.737, 19.576], [0.566, 9.068, 15.626], [3.25, 1.737, 21.158], [7.028, 1.74, 19.772], [10.403, 7.136, 15.79], [0.667, 10.487, 20.056], [5.918, 6.989, 20.06], [2.387, 9.743, 14.953], [4.418, 9.248, 17.414], [9.754, 1.744, 19.573], [1.783, 5.239, 19.771], [9.794, 10.491, 21.524], [9.792, 3.492, 21.525], [8.364, 10.46, 17.326], [9.796, 6.989, 21.531], [6.344, 1.527, 15.522], [2.692, 8.404, 13.575], [10.032, 10.729, 16.266], [5.421, 5.227, 17.405], [7.032, 5.24, 19.769], [7.168, 6.956, 13.983], [0.737, 6.194, 17.269], [3.135, 10.484, 18.067], [4.504, 1.738, 19.575], [7.355, 6.988, 21.588], [4.545, 10.49, 21.533], [8.955, 2.114, 16.038], [2.338, 2.447, 14.069], [8.499, 1.739, 21.157], [4.337, 2.608, 13.608], [4.545, 6.986, 21.528], [8.504, 8.738, 21.159], [1.788, 8.738, 19.769], [3.25, 5.236, 21.159], [7.351, 3.491, 21.586], [7.035, 8.737, 19.771], [5.914, 3.49, 20.059], [7.354, 10.488, 21.586], [7.179, 1.686, 17.208], [1.115, 3.349, 17.928], [5.916, 10.488, 20.06], [6.119, 3.391, 17.882], [0.602, 10.877, 17.896], [0.665, 3.489, 20.056], [1.827, 6.22, 14.869], [8.502, 5.239, 21.159], [1.779, 1.738, 19.768], [9.415, 2.667, 14.118], [0.667, 6.99, 20.059], [3.652, 5.567, 16.47], [7.434, 8.677, 17.574], [4.51, 8.744, 19.578], [4.541, 3.488, 21.528], [5.573, 9.488, 12.146], [2.988, 0.578, 13.582], [7.052, 3.517, 12.548], [5.561, 9.283, 13.673], [3.136, 8.113, 16.259], [0.655, 3.216, 12.053], [6.002, 10.467, 17.954], [1.393, 1.061, 15.593], [2.011, 4.596, 9.693], [4.438, 2.54, 11.646], [4.144, 8.064, 13.264], [6.199, 8.636, 16.057], [1.214, 7.58, 12.746], [8.436, 7.261, 13.092], [6.027, 7.998, 14.626]]}, "run_times": ["melt and quench of 2 cells with the learned potential PET-MAD, 64 runs (159 atoms): 2,230 to 5,603 s each on 4 vCPUs (AMD EPYC, Intel Xeon).", "r²SCAN relaxation, 128 runs (159 atoms): 107 to 1,411 s each on 16 vCPUs (AMD EPYC, Intel Xeon).", "HSE06 single point, 4 runs (159 atoms): 487 to 757 s each on 16 vCPUs (AMD EPYC, Intel Xeon)."]}